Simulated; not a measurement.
{"formula": "CaLaCuS3", "space_group": "Pnma", "property": "effective masses", "method": {"name": "r²SCAN without spin–orbit coupling or phonons, as the bare bands' conductivity masses, averaged over each edge's carriers at 300 K", "program": "The DFT code and BoltzTraP2 26.3.1", "known_error": "We have no test on bands as narrow as its holes', whose masses depend strongly on the functional, and whose real carriers often hop as small polarons, while in our tests the electrons' masses of 12 semiconductors were 8% off HSE06's."}, "notes": ["A carrier's mass is the harmonic mean over directions.", "The distance to the next band is the least at one k-point, among the states within 0.1 eV of the edge.", "The remaining notes are on the crystal's structure and ground state.", "r²SCAN puts Cu's and Ag's filled d levels too high, so such a compound's gap is typically 0.6 to 1.1 eV too narrow, and can close."], "values": {"electron_mass_mₑ": 1.2, "electron_masses_by_direction_mₑ": {"along b": 0.68, "along c": 1.4, "along a": 3.0}, "electron_density_of_states_mass_mₑ": 1.4, "effective_density_of_conduction_states_at_300_K_per_cm3": 4.1e+19, "conduction_bottom_at": "Γ", "distance_to_the_next_conduction_band_eV": 0.03, "hole_mass_mₑ": 3.9, "hole_masses_by_direction_mₑ": {"along b": 2.4, "along a": 5.1, "along c": 6.7}, "hole_density_of_states_mass_mₑ": 8.4, "effective_density_of_valence_states_at_300_K_per_cm3": 6.1e+20, "valence_top_at": "Γ", "distance_to_the_next_valence_band_eV": 0.0}, "structure": {"cell": {"a": 8.011, "b": 3.996, "c": 15.922}, "sites": [["Ca", "4c", 0.0856, 0.25, 0.2227], ["La", "4c", 0.2484, 0.25, 0.9593], ["Cu", "4c", 0.1228, 0.25, 0.6343], ["S", "4c", 0.0103, 0.25, 0.4013], ["S", "4c", 0.1795, 0.25, 0.7774], ["S", "4c", 0.3812, 0.25, 0.571]], "relaxed_in": "r²SCAN", "starting_structure": "a calculated one from the Open Quantum Materials Database"}, "ground_state": {"method": "r²SCAN", "program": "dft", "energy_above_hull_meV_per_atom": 26, "magnetic_order": "none"}, "run_times": {"this_property": ["r²SCAN single point with band energies, 6 runs (24 atoms, 16 k-points): from 8 s (bands at 32 k-points) to 70 s (bands at 320 k-points) on 16 vCPUs (AMD EPYC), summing to 4.2 min.", "BoltzTraP2, band interpolation and Boltzmann transport (24 atoms, 14 bands, 591 irreducible k-points): 12 s on 4 vCPUs (Intel Xeon).", "Together these used 68 vCPU-minutes."]}}